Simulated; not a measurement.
{"formula": "Hf4ZnC2P", "space_group": "P-6m2", "property": "optical response and colour of a metal", "method": {"name": "r²SCAN", "program": "dft", "known_error": "In our tests on 21 metals, its reflectance near 633 nm missed the measured one by 4 percentage points in the median, but by 19 to 28 in copper, TiN and AuAl₂, and in an earlier test by 38 in VN."}, "notes": ["The spectrum is that of independent particles, without local fields or spin–orbit coupling. The free electrons' damping isn't calculated, but taken as 0.1 eV. The transitions between bands are smeared by 0.1 eV, and their lifetimes, which would smooth peaks and dips, are left out.", "A reflectance is a flat surface's at normal incidence, and the colour is that of its mirror reflection in daylight. They and ε are means over polarisations. The film is free-standing and has that mean ε, and the sunlight is AM1.5G. The sphere is far smaller than the wavelength, and a value for a range is a mean over photon energy. The dip is the lowest clear local minimum from 390 to 750 nm, and its place is only rough.", "The lowest plasmon is taken as the first energy at which ε₁ rises through zero with an ε₂ under 2, or under 5 if that zero is sharp. The strongest peak of energy loss can lie far higher."], "structure": {"cell": {"a": 3.344, "c": 13.006}, "sites": [["Hf", "2g", 0, 0, 0.3638], ["Hf", "2h", "1/3", "2/3", 0.1705], ["Zn", "1a", 0, 0, 0], ["C", "2i", "2/3", "1/3", 0.2657], ["P", "1d", "1/3", "2/3", 0.5]], "relaxed_in": "r²SCAN", "starting_structure": "a calculated one from the Open Quantum Materials Database"}, "values": {"unscreened_plasma_energy_of_free_electrons_eV": 3.93, "least_unscreened_plasma_energy_over_polarisations_eV": 1.4, "polarisation_of_plasmon_and_onset": "across c", "lowest_plasmon_eV": 1.82, "interband_onset_eV": null, "width_of_clear_window_above_plasmon_eV": 0.0, "reflectance_percent": {"450 nm": 39, "550 nm": 37, "633 nm": 29, "650 nm": 28}, "permittivity_at_633_nm": {"ε1": 4.8, "ε2": 6.6}, "dip_in_reflectance": {"wavelength_nm": 650, "reflectance_percent": 28}, "interband_ε2": {"0.5 eV": 14, "0.75 eV": 33, "1 eV": 48, "1.25 eV": 19, "1.5 eV": 11, "2 eV": 6.8, "3 eV": 13, "5 eV": 8.6}, "colour_CIELAB": {"L*": 67, "a*": -5, "b*": -4, "C*": 7}, "sunlight_absorbed_by_an_opaque_piece_percent": 49, "daylight_through_a_10_nm_film_percent": 40, "width_of_hyperbolic_range_eV": 0.03, "absorption_of_a_small_sphere_in_water_um2_per_um3": {"400 to 700 nm": 15, "700 to 1350 nm": 9.0}, "mean_interband_ε2_from_800_to_2500_nm": 27}, "ground_state": {"method": "r²SCAN", "program": "dft", "energy_above_hull_meV_per_atom": 98, "magnetic_order": "none"}, "notes_on_the_results": {"notes": ["The free electrons' plasma energy is 3.93 eV (4.7 across c and 1.4 along c). The plasmon is given for light polarised across c, where the crystal conducts best. That polarisation's ε₁ first rises through zero at 0.73 eV, but with an ε₂ of 38 that is too damped to count as a plasmon. The lowest zero that is sharp, or has little loss, is the plasmon at 1.82 eV. By axis, the lowest plasmons are: 1.82 eV (a zero at 0.73 eV is too damped) across c and none under 8 eV (a zero at 0.16 eV is too damped) along c.", "Up to 8 eV, the mean ε₂ of the transitions between bands has local peaks of 47 at 1.0 eV, 14 at 3.7 eV and 8.3 at 6.7 eV. For light polarised across c, the ε₂ of the transitions between bands is already over 1 at 0.3 eV, the lowest energy that is looked at, so no onset is given. It is over 1 at the plasmon, so no clear window, in which it would stay under 1, opens there.", "At 633 nm, depending on the polarisation, it reflects 28% across c and 32% along c, a contrast of 4 points.", "Between 0.5 and 5 eV, a small sphere of it in water absorbs with its most prominent peak at 1.74 eV, where its cross-section for each volume is 29 μm² per μm³ and ε is −2.7 + 4.9i for the polarisation that absorbs most. By 5 eV that cross-section has risen further, to 50. The sphere's plasmon needs ε₁ near −3.5 and a small ε₂.", "From 0.90 eV to 1.82 eV, ε₁ is negative for one polarisation and positive for another, and that is the widest of several such stretches. But to count as hyperbolic it has to be larger in size than ε₂ in both, and no such range is 0.05 eV wide. Within that stretch it comes nearest at 1.52 eV, where ε is −10 + 8.6i across c and 4.5 + 18i along c."]}, "run_times": {"this_property": ["r²SCAN single point with independent-particle optics (8 atoms, 676 k-points, 125 bands, k·p interpolation between the k-points): 1.8 min on 4 vCPUs (AMD EPYC)."]}}